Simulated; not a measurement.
{"material": "amorphous Zn₅₀Ga₃₃In₁₇ oxide", "family": "amorphous oxide semiconductors", "design": {"base": "Zn", "second": "In", "second_percent": 17, "third": "Ga", "third_percent": 33, "fourth": null, "fourth_percent": 0}, "nominal_atomic_percent": {"Ga": 14.67, "In": 7.56, "O": 55.56, "Zn": 22.22}, "method": "One cell of this glass, which learned potentials quenched from the melt and DFT then relaxed. One cell's values scatter about the glass's. Springs kept the hot anions from pairing. So fast a quench leaves more disorder than a real glass has, and the composition may really crystallise or unmix. VASP then calculated the cells in r²SCAN+rVV10 at one k-point, without spin. A cell counts as relaxed if no force is over 0.15 eV/Å. A learned potential proposes how the ions follow a strain or a field, and directions in which it slides are pinned. That can leave one cell's modulus a fifth too high. The moduli are Voigt's averages, an upper bound. Neighbours are counted within 1.32 times the cation's usual distance to its three nearest anions, and their means are over the cations. The mean bond length averages each kind of bond's median. The formation energy is from the elements' crystals and molecules, whose runs had their own cutoff and k-meshes, with no correction. The electrons' responses are plain r²SCAN's. ε∞ is from our DFT code, by perturbation theory on a 3×3×3 mesh, with the cells as VASP had relaxed them. The ions' part of κ is VASP's, with Born charges from a finite field at one k-point. The spectrum is VASP's, of independent electrons on a 3×3×3 mesh, with the empty bands raised by HSE06's shift. Tauc's line is fitted where α is 30,000 to 200,000 per cm, and no gap is given where it ends well below the cells' lowest transitions. The index is at 633 nm, from our DFT code's ε∞, with that spectrum's dispersion.", "check_against_measurements": {"summary": "Against measurements on dense films and bulk glasses of oxides and oxynitrides, this method's mean error, and its root-mean-square error in a change, were: density 1% low and 5% (45 cases); Young's modulus 18% low and 21% (29 cases); index 1% high and 3% (34 cases); dielectric constant κ 3% low and 37% (76 cases); Tauc gap 13% low and 23% (31 cases, and 1 with no value). Over amorphous materials of all sorts, they were 1% high and 2% for 50 bond lengths, and 1% high and 13% for 53 coordination numbers. No formation energy or thermal conductivity was compared. Those cases had ε∞ from VASP's finite field at one k-point, so the index and κ with our DFT code's ε∞ haven't been compared with measurements.", "properties": {"density": {"bar": "met", "least_change_taken_as_resolved": "12%"}, "Young's modulus": {"bar": "missed, with an error in a change of 21% (23% among films), against a bar of 11% and 64% for predicting no change", "least_change_taken_as_resolved": "26%"}, "refractive index": {"bar": "missed, with an error in a change of 4.1% among films, against a bar of 3.5% and 19% for predicting no change", "least_change_taken_as_resolved": "7%"}, "dielectric constant κ": {"bar": "missed, with an error in a change of 37% (45% among films), against a bar of 15% and 90% for predicting no change", "least_change_taken_as_resolved": "57%"}, "mean bond length": {"bar": "missed, with an error in a change of 2.7% among films, against a bar of 2% and 22% for predicting no change", "least_change_taken_as_resolved": "4%"}, "mean coordination number": {"bar": "missed, with an error in a change of 13% (15% among films), against a bar of 10% and 69% for predicting no change", "least_change_taken_as_resolved": "17%"}}}, "atoms_in_the_cell": {"Ga": 15, "In": 7, "O": 55, "Zn": 22}, "density_g_per_cm3": 5.469, "youngs_modulus_gpa": 92.731, "mean_coordination": 4.432, "mean_bond_length_angstrom": 1.982, "formation_energy_ev_per_atom": -1.744, "static_dielectric_constant": 11.622, "refractive_index": 2.023, "bulk_modulus_gpa": 95.256, "shear_modulus_gpa": 34.659, "electronic_dielectric_constant": 3.896, "hse06_gap_between_levels_at_gamma_ev": 2.565, "failures": [], "structure_from_the_learned_potential": {"cubic_cell_side_angstrom": 10.84, "positions_angstrom": {"Ga": [[0.423, 1.556, 7.687], [4.703, 10.344, 8.082], [1.457, 6.417, 10.409], [4.085, 5.409, 0.462], [4.436, 4.016, 3.41], [3.889, 1.215, 3.257], [10.818, 3.711, 3.003], [5.768, 6.681, 4.006], [7.114, 1.478, 9.364], [2.992, 0.161, 10.536], [4.831, 2.451, 0.346], [1.73, 7.376, 5.797], [10.592, 7.386, 3.004], [1.555, 10.653, 5.294], [8.341, 8.303, 5.642]], "In": [[7.112, 1.86, 3.907], [8.973, 2.126, 1.269], [7.61, 8.546, 9.358], [5.1, 7.722, 7.028], [10.2, 6.645, 8.327], [10.07, 5.397, 5.153], [2.939, 7.244, 2.457]], "O": [[10.678, 5.501, 10.138], [3.971, 7.224, 0.546], [5.544, 8.768, 8.817], [3.72, 2.638, 4.429], [5.37, 1.091, 8.511], [0.742, 3.063, 8.634], [8.907, 4.894, 8.24], [3.618, 3.447, 7.202], [7.519, 6.569, 10.273], [5.515, 0.346, 3.41], [0.221, 2.878, 1.43], [4.544, 8.011, 3.571], [8.476, 7.665, 7.423], [1.216, 7.359, 1.159], [9.253, 7.31, 1.622], [1.475, 0.339, 0.719], [5.787, 5.815, 7.733], [0.474, 6.228, 6.55], [10.523, 5.467, 3.094], [9.603, 1.798, 6.768], [9.168, 2.755, 3.438], [4.746, 9.706, 6.359], [6.635, 7.476, 5.463], [3.642, 2.324, 1.815], [0.391, 0.005, 8.564], [5.427, 4.234, 0.081], [8.074, 0.554, 2.405], [2.669, 5.027, 10.185], [8.401, 4.044, 0.66], [6.556, 6.224, 2.448], [3.529, 5.156, 2.255], [1.722, 1.272, 6.388], [3.334, 6.815, 6.48], [3.265, 2.077, 10.161], [6.88, 1.907, 5.958], [7.825, 10.728, 8.534], [0.182, 0.407, 4.164], [6.802, 9.141, 0.499], [6.018, 3.23, 2.804], [1.17, 7.545, 8.976], [9.057, 1.771, 10.031], [4.973, 5.191, 4.736], [1.495, 9.145, 6.296], [0.645, 3.55, 4.781], [4.336, 10.415, 0.778], [2.797, 10.631, 3.833], [8.231, 4.653, 5.572], [1.486, 7.426, 3.949], [9.526, 7.443, 4.59], [10.617, 9.281, 2.473], [6.43, 1.559, 0.277], [8.33, 10.066, 5.201], [6.916, 3.138, 8.471], [3.116, 10.066, 8.977], [9.609, 8.883, 9.856]], "Zn": [[2.329, 2.978, 5.708], [4.905, 8.746, 10.786], [5.395, 2.519, 7.194], [1.456, 9.296, 8.285], [8.286, 3.31, 6.996], [10.229, 1.988, 4.957], [9.621, 10.791, 9.504], [2.597, 3.522, 8.896], [1.221, 10.568, 2.488], [9.201, 5.784, 0.501], [9.936, 3.692, 9.482], [6.874, 4.514, 1.665], [9.328, 10.312, 3.521], [7.332, 7.53, 1.333], [4.288, 5.109, 6.561], [8.027, 0.429, 6.68], [7.49, 5.872, 6.837], [1.884, 2.318, 0.819], [6.283, 10.761, 1.481], [4.686, 9.694, 4.444], [10.447, 8.597, 0.642], [6.917, 4.938, 9.365]]}}, "structure_relaxed_by_dft": {"cubic_cell_side_angstrom": 10.816, "positions_angstrom": {"Ga": [[0.431, 1.56, 7.688], [4.694, 10.327, 8.067], [1.46, 6.395, 10.387], [4.093, 5.404, 0.467], [4.429, 3.991, 3.398], [3.881, 1.198, 3.235], [10.784, 3.705, 2.982], [5.756, 6.658, 3.998], [7.104, 1.474, 9.346], [2.965, 0.165, 10.506], [4.824, 2.438, 0.338], [1.714, 7.349, 5.792], [10.57, 7.378, 2.997], [1.554, 10.623, 5.285], [8.319, 8.297, 5.634]], "In": [[7.1, 1.845, 3.903], [8.941, 2.107, 1.258], [7.599, 8.527, 9.335], [5.084, 7.703, 7.02], [10.172, 6.635, 8.317], [10.039, 5.375, 5.138], [2.937, 7.249, 2.451]], "O": [[10.647, 5.491, 10.129], [3.978, 7.223, 0.548], [5.544, 8.753, 8.793], [3.724, 2.612, 4.429], [5.354, 1.099, 8.515], [0.73, 3.087, 8.616], [8.883, 4.9, 8.207], [3.608, 3.431, 7.186], [7.501, 6.56, 10.255], [5.519, 0.343, 3.403], [0.205, 2.862, 1.408], [4.54, 7.997, 3.559], [8.454, 7.668, 7.416], [1.221, 7.352, 1.155], [9.225, 7.321, 1.617], [1.445, 0.337, 0.708], [5.768, 5.803, 7.723], [0.462, 6.193, 6.546], [10.473, 5.46, 3.067], [9.583, 1.791, 6.767], [9.14, 2.75, 3.434], [4.706, 9.682, 6.344], [6.615, 7.467, 5.458], [3.624, 2.341, 1.81], [0.427, 0.021, 8.599], [5.432, 4.224, 0.067], [8.069, 0.544, 2.397], [2.676, 5.008, 10.166], [8.401, 4.026, 0.63], [6.555, 6.2, 2.442], [3.523, 5.157, 2.258], [1.73, 1.267, 6.385], [3.328, 6.795, 6.461], [3.247, 2.073, 10.127], [6.859, 1.901, 5.949], [7.806, 10.685, 8.521], [0.184, 0.415, 4.152], [6.791, 9.138, 0.487], [6.016, 3.207, 2.784], [1.182, 7.509, 8.942], [9.035, 1.764, 9.999], [4.977, 5.161, 4.733], [1.439, 9.116, 6.289], [0.647, 3.555, 4.764], [4.313, 10.415, 0.795], [2.793, 10.588, 3.82], [8.195, 4.635, 5.544], [1.485, 7.39, 3.94], [9.516, 7.431, 4.596], [10.609, 9.267, 2.465], [6.436, 1.557, 0.293], [8.303, 10.063, 5.182], [6.902, 3.137, 8.45], [3.116, 10.013, 8.968], [9.61, 8.837, 9.807]], "Zn": [[2.322, 2.979, 5.689], [4.887, 8.751, 10.747], [5.377, 2.514, 7.179], [1.447, 9.265, 8.276], [8.265, 3.302, 6.977], [10.207, 1.984, 4.954], [9.606, 10.758, 9.487], [2.589, 3.53, 8.87], [1.229, 10.552, 2.48], [9.18, 5.779, 0.527], [9.894, 3.691, 9.488], [6.871, 4.495, 1.647], [9.316, 10.282, 3.508], [7.303, 7.522, 1.326], [4.273, 5.089, 6.548], [8.012, 0.429, 6.676], [7.478, 5.861, 6.826], [1.87, 2.328, 0.793], [6.275, 10.732, 1.491], [4.69, 9.673, 4.435], [10.444, 8.587, 0.629], [6.887, 4.934, 9.347]]}}, "run_times": ["r²SCAN response to a field in our DFT code, 3 runs (99 atoms): 27 to 31 s each on one H100."]}